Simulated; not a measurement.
{"formula": "NbRhGe", "space_group": "F-43m", "property": "point defect", "of": {"defect": "As on Ge's site"}, "method": {"name": "DD-RSH-CAM supercell at one k-point, with the atoms held where r²SCAN left them after a search in PBEsol, and corrected for its size", "program": "VASP 6.6.1, with our DFT code for the band gap and the permittivities, and pydefect 0.10.1 for the correction", "known_error": "Seventeen donors' levels were 0.19 eV from measured ones on average, but the six deeper than 0.1 eV were 0.4 off and the worst 1.7."}, "notes": ["Charges from +1 to −1 were calculated, in a supercell of 48 atoms whose images lie 10.3 Å apart. There, at one mean-value k-point, away from Γ, VASP relaxed ten defect structures with PBEsol, and then, with r²SCAN, the best at each charge that the defect held. A relaxation stops, often at its first step in the second functional, once it is predicted to gain under 4 meV more in the first or 8 meV in the second, and that gain is counted. One that runs out of steps may have up to 50 meV left. The size correction (after Kumagai and Oba) uses a static permittivity of 29.", "Only the nearest neighbours are listed, so longer bonds may be left out.", "A shallow level's depth isn't the hybrid's own, since the model takes its mass and permittivity from the study in r²SCAN.", "The remaining notes are on the crystal's structure and ground state.", "In an intermetallic compound, boride, carbide or silicide of a transition metal, the gap in r²SCAN can be too wide as well as too narrow."], "caution": "Some of these results are doubtful; see the notes after them.", "structure": {"cell": {"a": 5.94}, "sites": [["Nb", "4a", 0, 0, 0], ["Rh", "4c", 0.25, 0.25, 0.25], ["Ge", "4b", 0.5, 0.5, 0.5]], "relaxed_in": "r²SCAN", "starting_structure": "a guess, made by putting other elements into a known structure and scaling its cell"}, "values": {"host_band_gap_eV": 1.06, "stable_charges": [1, 0], "further_charges_may_be_stable": true, "transition_levels": [{"charges": "+1/0", "above_valence_band_eV": 1.06, "below_conduction_band_eV": 0.0, "kind": "shallow donor"}]}, "ground_state": {"method": "r²SCAN", "program": "our DFT code", "energy_above_hull_meV_per_atom": 7, "magnetic_order": "none"}, "notes_on_the_results": {"notes": ["VASP then ran DD-RSH-CAM on two of the defect's structures and on the perfect cell, with the atoms held. Those are the states that were stable in r²SCAN or might become so, and the hybrid hasn't tested any other charge. The valence-band top is the perfect cell's highest level, moved by r²SCAN's step from its k-point to the true top, and the gap of 1.1 eV is DD-RSH-CAM's by our DFT code. DD-RSH-CAM's share of exact exchange falls from 100% at short range to 5% at long range, which is the inverse of the crystal's electronic permittivity, and is half way between at 0.3 Å. Where a band edge is made of d levels whose shell isn't full, DD-RSH-CAM's gap can be far too wide: by 1 to 3 eV in the monoxides from MnO to NiO (Liu et al., 2020, J. Phys.: Condens. Matter 32, 015502). In our tests it is 0.7 eV too wide in TiO₂, whose shell is empty, and in LiCoO₂, whose cobalt has no moment, it is 6.5 eV where HSE06 gives 4.2.", "As the Fermi level rises through the gap, the defect's charge goes from +1 to 0. (+1/0) is shallow: no deeper state of its electron was found, and a hydrogen-like model with a calculated band mass of 0.24 free-electron masses binds it by under 0.01 eV. No negative state was found to be stable in the gap.", "Counting from the valence-band top, the study from r²SCAN's energies, in HSE06's gap of 1.3 eV, has (+1/0) shallow, under 0.01 eV from the conduction-band bottom by a hydrogen-like model.", "At a charge of +1, it has 4 Rh at 2.55 Å and 6 Nb at 2.99 Å, where Ge had 4 Rh at 2.57 Å and 6 Nb at 2.97 Å.", "In DD-RSH-CAM some of the charge is in a band at a charge of 0, so that state is left out.", "This method can miss carriers that trap themselves on low-spin Co in its oxides, so it may miss one on Rh here, and a shallow level may in truth be deep. At a charge of −1 the extra electrons spread widely from each of the search's usual starting structures that settled in PBEsol, whose conduction band lies too low. So four distorted starting structures were relaxed again at a k-point where that band lies 0.58 eV higher. None gave a settled structure with those electrons localised in the gap. A DX centre isn't ruled out.", "These further numbers aren't settled. A state at a charge of 0 isn't counted, since some of the charge is in a band. If it is counted, then by DD-RSH-CAM's own states, at +1 and 0, (+1/0) lies 0.10 eV inside the conduction band. The energy of so spread an electron depends on the cell. At its one k-point, the perfect crystal's lowest empty level lies 0.30 eV above the conduction-band bottom, and the electron gains up to 0.10 eV by exchange with itself.", "The remaining notes are on the crystal's structure and ground state.", "The crystal lies 7 meV per atom above another structure of this formula, one from the Materials Project in space group Pnma."]}, "run_times": {"this_property": ["Our DFT code, r²SCAN DFPT permittivity and Born charges with their ground state (3 atoms, 432 k-points, 1,024-point k-mesh for the density and further k-points of its own for the field's response): 26 s on 4 vCPUs (AMD EPYC).", "Our DFT code, RPA@r²SCAN dielectric matrix at one q-point with its ground state (3 atoms, 2×2×2 k-mesh, 470 empty bands, 150 eV screening cutoff): 3 s on 4 vCPUs (AMD EPYC).", "Our DFT code, DD-RSH-CAM single point (3 atoms, 7×7×7 k-mesh): 16 s on 16 vCPUs (Intel Xeon).", "Our DFT code, DD-RSH-CAM's screened stand-in single point with band energies (3 atoms, 7×7×7 k-mesh, bands at 3 k-points): 36 s on 16 vCPUs (Intel Xeon).", "Our DFT code, r²SCAN single point (3 atoms, 6×6×6 k-mesh): 5 s on 4 vCPUs (Intel Xeon).", "Our DFT code, HSE06 single point with band energies (3 atoms, 7×7×7 k-mesh, bands at 3 k-points): 23 s on 16 vCPUs (Intel Xeon).", "Our DFT code, r²SCAN single point with band energies (3 atoms, 7×7×7 k-mesh, bands at 4 k-points): 6 s on 4 vCPUs (Intel Xeon).", "Our DFT code, r²SCAN DFPT Γ-point phonons, permittivity and Born charges with their ground state (3 atoms, 432 k-points, 1,024-point k-mesh for the density and further k-points of its own for the field's response): 32 s on 4 vCPUs (Intel Xeon).", "pydefect, finite-size charge corrections, 10 runs: 2 s each on 4 vCPUs (AMD EPYC), summing to 20 s.", "Its runs, timed or not, include those on the perfect crystal, and the semilocal search for the defect's structures."]}}